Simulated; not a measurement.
{"formula": "CdAlSbS", "space_group": "R3m", "property": "large polarons", "method": {"name": "r²SCAN+rVV10, by Fröhlich's model and Feynman's solution of it, from the band masses, the Born charges and the vibrations at Γ, with the response to a field in r²SCAN", "program": "dft", "known_error": "In our tests on six simple semiconductors and halides, the electrons' coupling lay within 20% of the value that follows from measurements in five (listed by Devreese, arXiv:cond-mat/0004497) and was half of it in CuCl (whose measured phonon we took from memory), and holes, edges of d or f bands and compounds of Pb, Bi or Po weren't tested."}, "notes": ["Spin–orbit coupling is left out. Where an edge is made of the levels of Sb, other than s levels, it can change that carrier's mass severalfold, and the other values change with the mass.", "Masses are in electron masses, at the polar phonons' energy from each band edge, and α is the Fröhlich coupling. The model leaves out short-range forces, which can trap a carrier whatever its α.", "The remaining notes are on the crystal's structure and ground state.", "Without spin–orbit coupling, a narrow gap in r²SCAN+rVV10 of a compound of Sb, Te, Hg or Tl can be too wide as well as too narrow.", "With spin–orbit coupling a gap in r²SCAN+rVV10 is usually too narrow, so it needn't be nearer the real one than the gap without."], "caution": "Some of these results are doubtful; see the notes after them.", "structure": {"cell": {"a": 4.267, "c": 20.548}, "sites": [["Cd", "3a", 0, 0, 0], ["Al", "3a", 0, 0, 0.4883], ["Sb", "3a", 0, 0, 0.8657], ["S", "3a", 0, 0, 0.3769]], "relaxed_in": "r²SCAN+rVV10", "starting_structure": "a calculated one, made by putting other elements into a structure from the Materials Project or the Crystallography Open Database and relaxing it with the learned potential PET-OMat"}, "values": {"electron_frohlich_coupling": 0.326, "electron_polaron_binding_meV": 10, "electron_polaron_mass_m_e": 0.17, "hole_frohlich_coupling": 0.53, "hole_polaron_binding_meV": 17, "hole_polaron_mass_m_e": 0.5, "mean_longitudinal_polar_phonon_meV": 32}, "ground_state": {"method": "r²SCAN+rVV10", "program": "dft", "energy_above_hull_meV_per_atom": 36, "magnetic_order": "none"}, "notes_on_the_results": {"notes": ["ε∞ is 7.62 and ε₀ is 10.6, and 1/ε∞ − 1/ε₀, as a mean over directions, is 0.0371. The longitudinal polar modes that screen most lie between 21 and 54 meV.", "Electrons, at Γ: the conductivity mass is 0.17, and α uses ⟨√m⟩² = 0.17. Summed over the polar modes, α is 0.33, and with a mean phonon of 32 meV the length √(ħ/2mω) is 26.9 Å. The polaron is bound by 10.3 meV, and its mass is 0.17.", "Holes, at Γ: the conductivity mass is 0.45, and α uses ⟨√m⟩² = 0.45, over 2 bands. Summed over the polar modes, α is 0.53, and with a mean phonon of 32 meV the length √(ħ/2mω) is 16.3 Å. The polaron is bound by 17.1 meV, and its mass is 0.50. With the band's anisotropy, the coupling is taken to add to the polaron's mass as α = 0.62 would in a round band. By direction and band, the masses run from about 0.094 to 3.4 or more, so one mass stands for them only roughly.", "With so narrow a calculated gap, ε∞ and a light band's mass can be far off, and the polarons' values with them."]}, "run_times": {"this_property": ["r²SCAN+rVV10 finite-difference Γ-point phonons with their ground state (4 atoms, 392 k-points): 38 s on 4 vCPUs (AMD EPYC 9R45).", "r²SCAN DFPT permittivity and Born charges with their ground state (4 atoms, 392 k-points, further k-points of its own for the field's response): 1.9 min on 4 vCPUs (Intel Xeon 6975P-C).", "r²SCAN+rVV10 single point with band energies (4 atoms, 242 k-points, bands at 56 k-points): 11 s on 4 vCPUs (AMD EPYC).", "Together these used 11 vCPU-minutes."]}}